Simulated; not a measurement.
{"formula": "C2H7N11", "space_group": "P-1", "property": "band gap", "method": {"name": "HSE06, without phonons or spin–orbit coupling, but for the values that name the coupling", "program": "dft", "known_error": "In our tests on crystals of molecules or rare-gas atoms, HSE06's gap was 2 to 4.6 eV narrower than our G₀W₀'s and 3.8 narrower than one measured band gap, though 0.3 above one edge of absorption."}, "notes": ["Coordinates of k are in the reciprocal axes of the conventional cell."], "values": {"band_gap_eV": 4.74, "gap_type": "direct", "valence_top_at": "zone-boundary point k = (0.5, 0.5, 0.5)", "conduction_bottom_at": "zone-boundary point k = (0.5, 0.5, 0.5)", "least_direct_gap_eV": 4.74, "band_gap_with_spin_orbit_eV": 4.74}, "structure": {"cell": {"a": 9.727, "b": 9.523, "c": 9.682, "alpha": 73.39, "beta": 74.93, "gamma": 63.59}, "sites": [["C", "2i", 0.0525, 0.2811, 0.4752], ["C", "2i", 0.1239, 0.8044, 0.7505], ["C", "2i", 0.1993, 0.7064, 0.1267], ["C", "2i", 0.4172, 0.1151, 0.1213], ["H", "2i", 0.0122, 0.9694, 0.3395], ["H", "2i", 0.0263, 0.6518, 0.8789], ["H", "2i", 0.0553, 0.5925, 0.2377], ["H", "2i", 0.113, 0.0867, 0.2288], ["H", "2i", 0.1321, 0.207, 0.9136], ["H", "2i", 0.1409, 0.1398, 0.771], ["H", "2i", 0.119, 0.9372, 0.0125], ["H", "2i", 0.2295, 0.5742, 0.8555], ["H", "2i", 0.2471, 0.935, 0.6295], ["H", "2i", 0.3214, 0.8365, 0.0139], ["H", "2i", 0.3158, 0.4784, 0.2316], ["H", "2i", 0.4308, 0.5856, 0.1345], ["H", "2i", 0.4504, 0.7412, 0.7722], ["H", "2i", 0.4668, 0.6787, 0.6249], ["N", "2i", 0.0104, 0.0745, 0.2765], ["N", "2i", 0.0621, 0.6942, 0.1687], ["N", "2i", 0.0734, 0.172, 0.8662], ["N", "2i", 0.0917, 0.389, 0.3715], ["N", "2i", 0.0952, 0.7177, 0.4713], ["N", "2i", 0.127, 0.6647, 0.8314], ["N", "2i", 0.1754, 0.1596, 0.5288], ["N", "2i", 0.2069, 0.5997, 0.517], ["N", "2i", 0.2119, 0.8389, 0.045], ["N", "2i", 0.2192, 0.2913, 0.0315], ["N", "2i", 0.2472, 0.3292, 0.3616], ["N", "2i", 0.2554, 0.8257, 0.6926], ["N", "2i", 0.2681, 0.1504, 0.125], ["N", "2i", 0.2973, 0.1942, 0.4541], ["N", "2i", 0.3202, 0.5017, 0.548], ["N", "2i", 0.3253, 0.5814, 0.1692], ["N", "2i", 0.3346, 0.3358, 0.9746], ["N", "2i", 0.3982, 0.7021, 0.7218], ["N", "2i", 0.4134, 0.8069, 0.37], ["N", "2i", 0.4627, 0.2259, 0.0299], ["N", "2i", 0.4583, 0.8937, 0.2881], ["N", "2i", 0.4799, 0.0202, 0.7991]], "relaxed_in": "r²SCAN+rVV10", "starting_structure": "a measured one from the Crystallography Open Database"}, "ground_state": {"method": "r²SCAN+rVV10", "program": "dft", "energy_above_hull_meV_per_atom": 270, "band_gap_eV": 3.74, "magnetic_order": "none"}, "notes_on_the_results": {"notes": ["The conduction bands are as low at the zone-boundary point k = (0.5, 0.5, 0), to within 0.01 eV.", "Spin–orbit coupling doesn't change the gap in r²SCAN on this structure, and so is taken not to change HSE06's.", "The remaining notes are on the crystal's structure and ground state.", "Its volume ends 6% smaller than in the measured structure from which it began. The calculation leaves out thermal and zero-point expansion."]}, "run_times": {"this_property": ["HSE06 single point with band energies (80 atoms, 8 k-points, bands at 4 k-points): 47 s on 32 vCPUs (Intel Xeon).", "r²SCAN single point, 2 runs (80 atoms): 12 s (18 k-points) and 15 s (4×4×4 k-mesh) on 16 vCPUs.", "r²SCAN single point with band energies, 2 runs (80 atoms, 18 k-points): 28 s (bands at 45 k-points) and 55 s (bands at 68 k-points) on 16 vCPUs (Intel Xeon).", "r²SCAN+SOC single point with band energies (80 atoms, 18 k-points, with a search for the band edges over many further k-points): 25 s on 16 vCPUs (AMD EPYC).", "Together these used 61 vCPU-minutes.", "Of these, the runs added for a study of the band edges with spin–orbit coupling (methods run: r²SCAN, r²SCAN+SOC) used 36 vCPU-minutes.", "A calculation may also rest on runs that weren't added for it."]}}